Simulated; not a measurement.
{"formula": "TlNpTiCl6", "space_group": "P-31c", "property": "Bader charges", "method": {"name": "r²SCAN+U (U = 1 eV on Np and 1.4 eV on Ti), with Bader's analysis of the density", "program": "our DFT code", "known_error": "In our tests on over 100 crystals, our DFT code's and VASP's mean charges of an element differed by 0.01 e in the median, and by about 0.3 e at most, in perchlorates, where our DFT code's match a calculation with all the electrons."}, "notes": ["A Bader charge is not an oxidation state: in a salt it's usually smaller, and in an alloy it also counts how the atoms share the space.", "Our own script averages the atoms' charges, and gives any maximum of the density on a bond between two like atoms of a non-metal or metalloid to those atoms.", "The values leave out spin–orbit coupling.", "The remaining notes are on the crystal's structure and ground state.", "The ground state's moments on neptunium are the spins alone, without the orbital moments that spin–orbit coupling brings. The real moments on neptunium, and their order, may be quite different, or they may vanish.", "An order of f orbitals can distort a crystal far more here than it really does.", "In our tests on five chlorides and bromides, the gap in r²SCAN with a U was up to 1.5 eV too narrow.", "r²SCAN+U can choose the wrong magnetic order, or give one to a crystal that really has none."], "caution": "The crystal's structure or ground state is in some doubt; see the notes after the results.", "values": {"mean_charges_e": {"Tl": 0.8, "Np": 2.11, "Ti": 1.55, "Cl": -0.74}, "mean_basin_volumes_Å3": {"Tl": 34.2, "Np": 21.4, "Ti": 12.2, "Cl": 34.2}}, "structure": {"cell": {"a": 6.94, "c": 13.874}, "sites": [["Tl", "2b", 0, 0, 0], ["Np", "2c", "1/3", "2/3", 0.25], ["Ti", "2d", "2/3", "1/3", 0.25], ["Cl", "12i", 0.0202, 0.3723, 0.6433]], "relaxed_in": "r²SCAN+U (U = 1 eV on Np and 1.4 eV on Ti)", "starting_structure": "a calculated one from the Alexandria database"}, "ground_state": {"method": "r²SCAN+U", "program": "our DFT code", "energy_above_hull_meV_per_atom": 50, "magnetic_order": "antiferromagnetic", "kind_of_order_is_decided_in_this_method": false}, "notes_on_the_results": {"notes": ["The basins leave out 6% of the cell, where the density is under 0.001 electrons per bohr³.", "The remaining notes are on the crystal's structure and ground state.", "The magnetic order is undecided, since the lowest states are too close to rank with confidence.", "The gap depends on the order: in r²SCAN+U and on the same k-points, another state, with a net moment of 2.0 μB per formula unit, has a gap that is 0.05 eV narrower.", "An order of the f orbitals strains the crystal by up to 1.0% and shifts atoms by up to 0.06 Å, which is averaged out in the structure that is given."]}, "run_times": {"this_property": ["Our DFT code, r²SCAN+U single point with Bader charges (18 atoms, 75 k-points, spin-polarised): 2.4 min on 16 vCPUs (Intel Xeon)."]}}